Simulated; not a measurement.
{"formula": "Sr3Mg2Au4", "space_group": "C2/m", "property": "relaxed structure and formation energy", "method": {"name": "r²SCAN", "program": "dft", "known_error": "On alloys and other crystals with few anions or none in our tests, it missed measured formation enthalpies by 0.05 eV per atom and volumes by 1.5% on average. Its competing phases and elements may have used any of our builds. Put on one zero, their energies agreed within 0.13 meV per atom in nine of ten, but about one magnetic run in fifty ended in another state."}, "notes": ["A learned potential took the relaxation's first steps, and DFT finished it. No distortion of lower symmetry was looked for, except any that an order of spins or orbitals brings, so the crystal may be unstable against one.", "The values with spin–orbit coupling rest on a further run, with no atom moved. All the others leave it out.", "The hull is built from a list of measured and predicted phases of these elements, in the same method. Most of those were relaxed by a learned potential and then loosely by DFT, which in a few left the potential's cell as it was.", "In our tests the cohesive energies of 22 transition metals missed by 0.4 eV per atom on average, and a compound carries its elements' errors in proportion.", "The states at the Fermi level are averaged over about 0.1 eV.", "A label such as Sr1 counts that element's sites, in the structure's order.", "The formation energy is relative to fcc Sr (ferromagnetic in r²SCAN, unlike the real metal; the moments lower that metal by about 8 meV per Sr atom), hcp Mg and fcc Au.", "Our list of phases has no other structure of this formula, so none was compared."], "structure": {"cell": {"a": 12.34, "b": 4.52, "c": 9.294, "beta": 113.9}, "sites": [["Sr", "2a", 0, 0, 0], ["Sr", "4i", 0.3745, 0, 0.2963], ["Mg", "4i", 0.3203, 0, 0.6482], ["Au", "4i", 0.086, 0, 0.4234], ["Au", "4i", 0.286, 0, 0.9253]], "relaxed_in": "r²SCAN", "before_relaxation": {"source": "a calculated one from the Alexandria database", "space_group": "C2/m", "cell": {"a": 12.442, "b": 4.544, "c": 9.373, "beta": 113.64}, "sites": [["Sr", "2a", 0, 0, 0], ["Sr", "4i", 0.3745, 0, 0.2962], ["Mg", "4i", 0.3207, 0, 0.6501], ["Au", "4i", 0.0862, 0, 0.4218], ["Au", "4i", 0.2873, 0, 0.9251]]}}, "values": {"formation_energy_eV_per_atom": -0.701, "energy_above_hull_meV_per_atom": 34, "cohesive_energy_eV_per_atom": 3.2, "band_gap_eV": 0.0, "states_at_fermi_level_per_eV_per_atom": 0.5, "unenhanced_sommerfeld_coefficient_mJ_per_K2_per_mol_of_atoms": 1.18, "density_g_per_cm3": 7.7, "volume_Å3_per_atom": 26.33, "magnetic_order": "none", "formation_energy_with_spin_orbit_eV_per_atom": -0.707, "band_gap_with_spin_orbit_eV": 0.0, "states_at_fermi_level_with_spin_orbit_per_eV_per_atom": 0.47, "dimensions_of_bonding": 3, "is_polar": false, "nearest_neighbours_Å": {"Mg–Au": 2.74, "Sr–Au": 3.16}, "neighbours": {"Sr1": "8 Au (4 at 3.33, 2 at 3.64 and 2 at 3.86 Å) and 4 Mg at 3.85 Å", "Sr2": "7 Au at 3.16 to 3.33 Å, 4 Mg (2 at 3.49 and 2 at 3.59 Å) and 1 Sr at 3.80 Å", "Mg": "4 Au (2 at 2.74, 1 at 2.77 and 1 at 2.80 Å), 2 Mg at 3.44 Å and 6 Sr (2 at 3.49, 2 at 3.59 and 2 at 3.85 Å)", "Au1": "3 Mg (2 at 2.74 and 1 at 2.80 Å), 1 Au at 3.00 Å and 5 Sr (2 at 3.29, 2 at 3.33 and 1 at 3.64 Å)", "Au2": "1 Mg at 2.77 Å, 2 Au at 2.97 Å and 6 Sr (5 at 3.16 to 3.33 and 1 at 3.86 Å)"}, "lowest_mixture_of_other_formulas": [{"formula": "SrMg2Au2", "space_group": "I4/mmm", "share_of_atoms": 0.556, "formation_energy_eV_per_atom": -0.664, "structure_is_from": "OQMD"}, {"formula": "SrAu", "space_group": "P2_1/m", "share_of_atoms": 0.444, "formation_energy_eV_per_atom": -0.822, "structure_is_from": "the Materials Project"}], "energy_above_that_mixture_meV_per_atom": 34}, "notes_on_the_results": {"notes": ["The relaxed crystal is itself among the listed phases, one from Alexandria.", "No lower state came from starting with parallel spins."]}, "run_times": {"relaxation_and_ground_state": ["The learned potential PET-MAD, first guess at the structure, which DFT may not use (9 atoms): 21 s on 4 vCPUs (AMD EPYC).", "r²SCAN single point, 2 runs (9 atoms): 12 s (144 k-points, light settings) and 14 s (36 k-points, spin-polarised) on 4 vCPUs (AMD EPYC).", "r²SCAN single point, 3 runs (9 atoms): from 8 s (144 k-points, spin-polarised, light settings) to 12 s (432 k-points) on 16 vCPUs (AMD EPYC), summing to 31 s.", "r²SCAN relaxation, 2 runs (9 atoms): 17 s (189 k-points, 5 steps) and 24 s (432 k-points, 3 steps) on 16 vCPUs (AMD EPYC).", "r²SCAN single point with band energies (9 atoms, 240 k-points, bands at 282 k-points): 11 s on 16 vCPUs (AMD EPYC).", "r²SCAN single point with density of states (9 atoms, 100 k-points, 800-point k-mesh for the density of states): 11 s on 16 vCPUs (AMD EPYC).", "r²SCAN+SOC single point with density of states (9 atoms, 100 k-points, 800-point k-mesh for the density of states): 40 s on 16 vCPUs (AMD EPYC).", "Together these used 39 vCPU-minutes."]}}